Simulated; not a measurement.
{"formula": "RbNiSnS3", "space_group": "P2_1/m", "property": "relaxed structure and formation energy", "method": {"name": "r²SCAN+rVV10", "program": "dft"}, "notes": ["A learned potential took the relaxation's first steps, and DFT finished it. No distortion of lower symmetry was looked for, except any that an order of spins or orbitals brings, so the crystal may be unstable against one.", "The values with spin–orbit coupling rest on a further run, with no atom moved and the spins started along c. All the others leave it out.", "The hull is built from a list of measured and predicted phases of these elements, in the same method. Most of those were relaxed by a learned potential and then loosely by DFT, which in a few left the potential's cell as it was.", "In our tests the cohesive energies of 22 transition metals missed by 0.4 eV per atom on average, and a compound carries its elements' errors in proportion.", "A label such as S1 counts that element's sites, in the structure's order.", "Our list of phases has no other structure of this formula, so none was compared.", "r²SCAN+rVV10 can give a metal moments that are too large, or that the real one lacks, and can choose the wrong order."], "caution": "Some of these results are doubtful; see the notes after them.", "values": {"formation_energy_eV_per_atom": -0.752, "energy_above_hull_meV_per_atom": 66, "cohesive_energy_eV_per_atom": 3.82, "band_gap_eV": 0.0, "states_at_fermi_level_per_eV_per_atom": 0.14, "unenhanced_sommerfeld_coefficient_mJ_per_K2_per_mol_of_atoms": 0.32, "density_g_per_cm3": 4.11, "volume_Å3_per_atom": 24.19, "magnetic_order": "antiferromagnetic", "kind_of_order_is_decided_in_this_method": true, "net_moment_μB_per_formula_unit": 0.0, "formation_energy_with_spin_orbit_eV_per_atom": -0.749, "band_gap_with_spin_orbit_eV": 0.0, "states_at_fermi_level_with_spin_orbit_per_eV_per_atom": 0.14, "dimensions_of_bonding": 3, "is_polar": false, "nearest_neighbours_Å": {"Ni–S": 2.25, "Sn–S": 2.55, "Rb–S": 3.35}, "neighbours": {"Rb": "7 S (2 at 3.35, 2 at 3.37 and 3 at 3.40 Å)", "Ni": "4 S (1 at 2.25, 2 at 2.27 and 1 at 2.31 Å) and 2 Ni at 2.46 Å [NiS₄ tetrahedron, angles 98 to 117°]", "Sn": "6 S at 2.55 to 2.69 Å [SnS₆ octahedron, angles 84 to 96°]", "S1": "1 Ni at 2.31 Å, 2 Sn at 2.61 Å and 3 Rb at 3.40 Å", "S2": "3 Sn (1 at 2.55 and 2 at 2.69 Å) and 2 Rb at 3.35 Å", "S3": "3 Ni (1 at 2.25 and 2 at 2.27 Å), 1 Sn at 2.56 Å and 2 Rb at 3.37 Å"}, "shortest_distances_of_other_pairs_Å": {"Ni–Sn": 3.39, "Rb–Ni": 3.52, "Sn–Sn": 3.79, "Rb–Rb": 3.86}, "lowest_mixture_of_other_formulas": [{"formula": "RbSnS2", "space_group": "Pnma", "share_of_atoms": 0.667, "formation_energy_eV_per_atom": -0.974, "structure_is_from": "Alexandria"}, {"formula": "NiS", "space_group": "P6_3/mmc", "share_of_atoms": 0.333, "formation_energy_eV_per_atom": -0.506}], "energy_above_that_mixture_meV_per_atom": 66}, "structure": {"cell": {"a": 8.921, "b": 3.859, "c": 8.943, "beta": 109.43}, "sites": [["Rb", "2e", 0.2013, 0.25, 0.2484], ["Ni", "2e", 0.0694, 0.25, 0.578], ["Sn", "2e", 0.6703, 0.25, 0.1435], ["S", "2e", 0.1307, 0.25, 0.8507], ["S", "2e", 0.5346, 0.25, 0.843], ["S", "2e", 0.8063, 0.25, 0.4447]], "relaxed_in": "r²SCAN+rVV10", "before_relaxation": {"source": "a calculated one from the Alexandria database", "space_group": "P2_1/m", "cell": {"a": 9.058, "b": 3.955, "c": 9.116, "beta": 109.16}, "sites": [["Rb", "2e", 0.1963, 0.25, 0.2415], ["Ni", "2e", 0.0754, 0.25, 0.5757], ["Sn", "2e", 0.6689, 0.25, 0.1408], ["S", "2e", 0.1326, 0.25, 0.8441], ["S", "2e", 0.5344, 0.25, 0.8424], ["S", "2e", 0.8188, 0.25, 0.4436]]}}, "notes_on_the_results": {"notes": ["The states at the Fermi level are averaged over about 0.1 eV. Its bands overlap so little that this average may be what gives it most of them, so they and the Sommerfeld coefficient are only rough.", "Through its 4 S, Ni shares edges with 2 Ni and 2 Sn, and corners with 2 Ni (Ni–S–Ni 117°) and 1 Sn. Through its 6 S, Sn shares edges with 2 Ni and 4 Sn, and a corner with 1 Ni. That count leaves out Rb.", "The formation energy is relative to bcc Rb, ferromagnetic fcc Ni, grey Sn and orthorhombic S₈.", "In its magnetic order, a distortion shifts atoms by up to 0.06 Å, which is averaged out in the structure that is given. Before that averaging, half of Ni has 4 S (2 at 2.27, 1 at 2.29 and 1 at 2.30 Å) and half has 4 S (1 at 2.24, 2 at 2.26 and 1 at 2.33 Å).", "Any gap is under 0.05 eV, as the valence and conduction bands touch or nearly do. They are at most 0.04 eV apart.", "With spin–orbit coupling any gap is at most 0.03 eV.", "Its bands, in r²SCAN+rVV10, touch or overlap only slightly, and that functional can close a real gap."], "on_the_method": {"known_error": "On compounds with a large volume per atom in our tests, it missed measured formation enthalpies by 0.06 eV per atom and volumes by 1.7% on average. Its competing phases and elements may have used any of our builds. Put on one zero, their energies agreed within 0.13 meV per atom in nine of ten, but about one magnetic run in fifty ended in another state."}}, "run_times": {"relaxation_and_ground_state": ["The learned potential PET-OMat, first guess at the structure, which DFT may not use (12 atoms): 7 s on 4 vCPUs (AMD EPYC).", "r²SCAN+rVV10 single point (12 atoms, 36 k-points, spin-polarised): 18 s on 4 vCPUs (Intel Xeon).", "r²SCAN+rVV10 single point, 21 runs: from 6 s (12 atoms, 112 k-points, light settings) to 3.1 min (48 atoms, 96 k-points, spin-polarised) on 16 vCPUs (Intel Xeon), summing to 16 min.", "r²SCAN+rVV10 relaxation, 4 runs (spin-polarised): from 42 s (12 atoms, 120 k-points, 6 steps) to 14 min (48 atoms, 48 k-points, 11 steps) on 16 vCPUs (Intel Xeon), summing to 25 min.", "r²SCAN+rVV10 single point with band energies, 3 runs (48 atoms, 96 k-points, spin-polarised): from 4.8 min (bands at 36 k-points) to 9.7 min (bands at 155 k-points) on 16 vCPUs (Intel Xeon), summing to 20 min.", "r²SCAN+rVV10 single point with density of states (48 atoms, 3×3×3 k-mesh, 6×6×6 k-mesh for the density of states, spin-polarised): 17 min on 16 vCPUs (Intel Xeon).", "r²SCAN+rVV10+SOC single point with density of states (48 atoms, 3×3×3 k-mesh, 6×6×6 k-mesh for the density of states): 2.8 h on 16 vCPUs (Intel Xeon).", "r²SCAN+rVV10+SOC single point with band energies (48 atoms, 3×3×3 k-mesh, bands at 12 k-points): 4.4 min on 16 vCPUs (Intel Xeon).", "Together these used 66 vCPU-hours."]}}